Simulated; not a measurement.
{"formula": "K2CeMgTe4", "space_group": "P2/m", "property": "orbital make-up of the electronic states", "method": {"name": "r²SCAN+rVV10, with Löwdin's projections of the states", "program": "our DFT code", "known_error": "In our tests on 61 crystals, our DFT code and VASP agreed within 0.05 eV on a centre and 1 point on a share nine times in ten, but another choice of orbitals often changes a share by 10 to 60% of itself, and typically moves a centre by 0.1 eV, or by 0.3 for an early metal's d and 0.7 for a metal's p."}, "notes": ["Our DFT code projects the states on free atoms' orbitals, made orthogonal by Löwdin's method, and our own script averages over energy, so counts and shares are approximate.", "A shell's centre is the mean energy of the middle 80% of its filled states, over all its element's atoms, and its marks are the means around their 10% and 90% points. Its count includes its share of the bonds, so a formally empty shell has one too.", "Energies are from the valence-band top, and states are counted down to −12 eV, or −17 for K 3p, Ce 5d, Te 5s and Te 5p. A shell may have gaps between its marks, so its centre is a mean and needn't be a level. Weight in a distant band can pull a mark far out, and the centre too.", "The shares of the highest filled and the lowest empty state are means over any states that are degenerate with them. Those within 0.3 eV can differ, since a flatter band nearby can outweigh that state.", "The rest of the states lies in shells that aren't named, such as most elements' outer s, or in no orbital, as between the atoms. Most metals' empty p shells aren't projected on, so their neighbours' counts and shares take in part of that weight.", "The d shell of Ce is wide enough to take in part of the neighbours' states, so its weight in the filled states can be too high.", "These states are calculated without spin–orbit coupling, which would split Ce 4f and Te 5p.", "The remaining notes are on the crystal's structure and ground state.", "r²SCAN leaves the 4f electron of trivalent Ce at the Fermi level, which can make an insulator a metal. A partly filled 4f shell has several states in r²SCAN, and a calculation can end in one that is up to 0.1 eV per atom above the lowest.", "Without spin–orbit coupling, a narrow gap in r²SCAN+rVV10 of a compound of Sb, Te, Hg or Tl can be too wide as well as too narrow.", "With spin–orbit coupling a gap in r²SCAN+rVV10 is usually too narrow, so it needn't be nearer the real one than the gap without."], "caution": "The crystal's structure or ground state is in some doubt; see the notes after the results.", "structure": {"cell": {"a": 7.617, "b": 4.482, "c": 8.493, "beta": 108.04}, "sites": [["K", "1a", 0, 0, 0], ["K", "1e", 0.5, 0.5, 0], ["Ce", "1f", 0, 0.5, 0.5], ["Mg", "1g", 0.5, 0, 0.5], ["Te", "2m", 0.2403, 0, 0.7118], ["Te", "2n", 0.2712, 0.5, 0.2988]], "relaxed_in": "r²SCAN+rVV10", "starting_structure": "a calculated one from the Alexandria database"}, "values": {"filled_shells": {"K 3p": {"electrons_per_atom": 6.0, "centre_eV": -13.55, "lower_mark_eV": -13.6, "upper_mark_eV": -13.5}, "Ce 5d": {"electrons_per_atom": 2.1, "centre_eV": null, "lower_mark_eV": null, "upper_mark_eV": -0.8}, "Ce 4f": {"electrons_per_atom": 1.1, "centre_eV": -0.56, "lower_mark_eV": -1.3, "upper_mark_eV": -0.1}, "Te 5s": {"electrons_per_atom": 1.8, "centre_eV": -9.78, "lower_mark_eV": -10.2, "upper_mark_eV": -9.2}, "Te 5p": {"electrons_per_atom": 4.9, "centre_eV": -1.32, "lower_mark_eV": -2.6, "upper_mark_eV": -0.3}}, "shares_within_0.3_eV_of_the_valence_band_top_percent": {"Te 5p": 83, "Ce 4f": 12, "Ce 5d": 2, "the rest": 2}, "shares_within_0.3_eV_of_the_conduction_band_bottom_percent": {"Ce 4f": 96, "Te 5p": 2, "Ce 5d": 1, "the rest": 1}, "shares_of_the_highest_filled_state_percent": {"Te 5p": 62, "Ce 4f": 36, "the rest": 2}, "shares_of_the_lowest_empty_state_percent": {"Ce 4f": 100}}, "ground_state": {"method": "r²SCAN+rVV10", "program": "our DFT code", "energy_above_hull_meV_per_atom": 64, "magnetic_order": "none"}, "notes_on_the_results": {"notes": ["Part of Ce 5d lies far down, among the s bands, which pull its lower mark down to −9.0 eV, and can pull its centre too, which comes out at −2.43 eV, so neither is given as a value.", "The highest energy at which K 3p holds most of the states is −13.45 eV, and the next band begins 2.85 eV above that.", "The remaining notes are on the crystal's structure and ground state.", "Its Ce comes out tetravalent, with no moment, which is doubtful in a compound without N, O, F or Cl: in our tests Ce was trivalent in all 30 such compounds that had a gap and a measured structure, though most of their formulas ask for that. So the real crystal, if it exists, may have moments on Ce, and then a narrower gap or none, whatever the method's usual error."]}, "run_times": {"this_property": ["Our DFT code, r²SCAN+rVV10 single point with density of states (8 atoms, 112 k-points, 728-point k-mesh for the density of states): 28 s on 16 vCPUs (Intel Xeon)."]}}